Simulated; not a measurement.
{"formula": "Hf3Si2", "space_group": "P4/mbm", "property": "relaxed structure and ground state", "method": {"name": "BEEF-vdW", "program": "VASP 6.6.1", "in_general": "The crystal is relaxed with density functional theory in VASP, a plane-wave PAW code, using BEEF-vdW, a nonlocal van der Waals functional that was trained on molecules, solids and surfaces, with spin. DFT starts from a learned potential's guess (PET-MAD or PET-OMat) where that lies near the starting structure, and from the starting structure too where the guess goes far. A few collinear magnetic orders are tried wherever a moment survives, and the relaxation keeps the starting symmetry unless such an order lowers it. All this is at 0 K, for perfectly ordered crystals, without zero-point energy, spin–orbit coupling or a Hubbard U. VASP gives the energies, forces and stresses, and our own optimiser moves the atoms and the cell, with the stress corrected for the finite cutoff."}, "values": {"volume_Å3_per_atom": 18.06, "density_g_per_cm3": 10.88, "formation_energy_eV_per_atom": -0.782, "band_gap_eV": 0.0, "magnetic_order": "none"}, "structure": {"cell": {"a": 7.02, "c": 3.664}, "sites": [["Hf", "2a", 0, 0, 0], ["Hf", "4h", 0.1734, 0.6734, 0.5], ["Si", "4g", 0.3763, 0.8763, 0]], "relaxed_in": "BEEF-vdW", "starting_structure": "a calculated one from the Materials Project", "before_relaxation": {"space_group": "P4/mbm", "cell": {"a": 6.99, "c": 3.663}, "sites": [["Hf", "2a", 0, 0, 0], ["Hf", "4h", 0.1732, 0.6732, 0.5], ["Si", "4g", 0.3764, 0.8764, 0]]}}, "notes_on_the_results": {"notes": ["Relaxed Hf₃Si₂: space group P4/mbm, 10 atoms in the primitive cell, 18.06 Å³ per atom, 10.88 g/cm³", "Neighbours: Hf1 has 4 Si at 2.78 Å and 10 Hf (8 at 3.18 and 2 at 3.66 Å). Hf2 has 6 Si (2 at 2.72 and 4 at 2.80 Å) and 11 Hf at 3.18 to 3.67 Å. Si has 1 Si at 2.46 Å and 8 Hf (2 at 2.72, 2 at 2.78 and 4 at 2.80 Å).", "Formation energy: −0.782 eV per atom, from hcp Hf (space group P6_3/mmc) and Si (space group Fd-3m).", "Magnetism: no moments. No lower state came from starting with parallel spins.", "Band gap (BEEF-vdW): none, so it is a metal. The density of states at the Fermi level, averaged over about 0.1 eV, is 0.70 per eV per atom."]}, "run_times": {"this_calculation": ["VASP, BEEF-vdW single point, 4 runs (10 atoms): from 48 s (24 k-points, spin-polarised, light settings) to 3.6 min (252 k-points) on 16 vCPUs, summing to 7.3 min.", "The learned potential PET-OMat, finite-difference Hessian to precondition DFT's relaxation (10 atoms): 12 s on 4 vCPUs (Intel Xeon).", "VASP, BEEF-vdW relaxation (10 atoms, 108 k-points, 4 steps): 2.7 min on 16 vCPUs (AMD EPYC).", "VASP, BEEF-vdW single point with band energies (10 atoms, 224 k-points, bands at 74 k-points): 4.2 min on 16 vCPUs (AMD EPYC).", "Together these used 3.8 vCPU-hours."]}}